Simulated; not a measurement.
{"formula": "RbCO", "space_group": "I4/mmm", "property": "effective masses", "method": {"name": "r²SCAN without spin–orbit coupling or phonons, as the bare bands' conductivity masses, averaged over each edge's carriers at 300 K", "program": "The DFT code and BoltzTraP2 26.3.1", "known_error": "We have no test on bands as narrow as its holes', whose masses depend strongly on the functional, and whose real carriers often hop as small polarons, while in our tests the electrons' masses of 12 semiconductors were 8% off HSE06's."}, "notes": ["A carrier's mass is the harmonic mean over directions.", "The distance to the next band is the least at one k-point, among the states within 0.1 eV of the edge.", "Coordinates of k are in the reciprocal axes of the conventional cell.", "The remaining notes are on the crystal's structure and ground state.", "The gap in r²SCAN is typically 20 to 30% too narrow, by our tests."], "structure": {"cell": {"a": 4.126, "c": 12.999}, "sites": [["Rb", "4e", 0, 0, 0.1388], ["C", "4e", 0, 0, 0.4526], ["O", "4e", 0, 0, 0.3529]], "relaxed_in": "r²SCAN", "starting_structure": "a calculated one from the Materials Cloud three-dimensional crystals database, as copied in the data set Massive Atomic Diversity"}, "values": {"electron_mass_mₑ": 0.62, "electron_masses_by_direction_mₑ": {"in the ab plane": 0.51, "along c": 1.1}, "electron_density_of_states_mass_mₑ": 0.65, "effective_density_of_conduction_states_at_300_K_per_cm3": 1.3e+19, "conduction_bottom_at": "Γ", "distance_to_the_next_conduction_band_eV": 1.59, "hole_mass_mₑ": 3.3, "hole_masses_by_direction_mₑ": {"in the ab plane": 2.9, "along c": 4.8}, "hole_density_of_states_mass_mₑ": 12, "effective_density_of_valence_states_at_300_K_per_cm3": 1.1e+21, "valence_top_at": "near k = (0.33, 0, 0)", "distance_to_the_next_valence_band_eV": 0.0}, "ground_state": {"method": "r²SCAN", "program": "dft", "energy_above_hull_meV_per_atom": 353, "magnetic_order": "none"}, "run_times": {"this_property": ["r²SCAN single point with band energies, 6 runs (6 atoms, 100 k-points): from 5 s (bands at 1 k-point) to 12 s (bands at 320 k-points) on 4 vCPUs (AMD EPYC), summing to 51 s.", "BoltzTraP2, band interpolation and Boltzmann transport (6 atoms, 3 bands, 487 irreducible k-points): 6 s on 4 vCPUs (AMD EPYC).", "Together these used 3.8 vCPU-minutes."]}}